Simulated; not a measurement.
{"formula": "K3Pr(PO4)2", "space_group": "P2_1/m", "property": "phonon spectrum", "method": {"name": "harmonic phonons by finite displacements in r²SCAN", "program": "Our DFT code for the forces and phonopy 4.13 for the interpolation, with our own scripts for the force constants and sums", "known_error": "In our tests of r²SCAN, 11 of 136 crystals with a measured structure had an imaginary mode, and in 7 crystals whose lowest mode was at 20i to 73i cm⁻¹, VASP's lay within 9 cm⁻¹ of it."}, "notes": ["The force constants are from frozen waves at 8 distinct wavevectors, on a superlattice that is at least 11 Å across.", "The LO–TO splitting is from Born charges and ε∞ found by perturbation theory in our DFT code with r²SCAN.", "The optical frequencies at Γ are without the shift of the longitudinal modes.", "The zone's boundary is listed only where a wave doubles the cell.", "The dispersion's lines are in the reciprocal axes of the conventional cell, and run from Γ up to the wave that doubles the primitive cell. A point with * is interpolated, which is least sure for the lowest branches, and can make a real mode imaginary. At ζ = 0 the longitudinal modes have their shift for that direction.", "A negative frequency is an imaginary one.", "Wavevectors q are in the reciprocal axes of the conventional cell.", "Our tests of these vibrations against measurement had no crystal with a partly filled 4f shell in the core.", "The remaining notes are on the crystal's structure and ground state.", "Pr is calculated as trivalent, with its 4f electrons held in the core, so their moment and levels are left out. Its PAW file is pslibrary's, regenerated with an added f projector that was set by agreement with VASP.", "Pr's filled 4f level can really lie above the anions' bands, and narrow the gap greatly.", "The gap in r²SCAN is usually too narrow, unless a real 4f level lies inside it."], "caution": "Some of these results are doubtful; see the notes after them.", "structure": {"cell": {"a": 7.459, "b": 5.655, "c": 9.596, "beta": 90.76}, "sites": [["K", "2e", 0.0085, 0.25, 0.1897], ["K", "2e", 0.3003, 0.25, 0.9171], ["K", "2e", 0.8625, 0.25, 0.5951], ["Pr", "2e", 0.5073, 0.25, 0.2932], ["P", "2e", 0.3005, 0.25, 0.5749], ["P", "2e", 0.7374, 0.25, 0.9148], ["O", "2e", 0.216, 0.25, 0.4265], ["O", "2e", 0.5063, 0.25, 0.5576], ["O", "2e", 0.6805, 0.25, 0.0694], ["O", "2e", 0.9408, 0.25, 0.901], ["O", "4f", 0.2421, 0.0268, 0.6548], ["O", "4f", 0.3418, 0.5276, 0.1578]], "relaxed_in": "r²SCAN", "starting_structure": "a calculated one from the Materials Project"}, "values": {"has_imaginary_modes": true, "most_imaginary_frequency_cm-1": -61, "most_imaginary_at": "Γ", "highest_frequency_cm-1": 1123, "optical_frequencies_at_gamma_cm-1": [-61, 71, 76, 86, 96, 97, 98, 102, 107, 111, 114, 115, 121, 122, 128, 132, 136, 140, 142, 146, 151, 152, 153, 160, 163, 167, 167, 175, 176, 178, 179, 179, 183, 202, 205, 205, 205, 210, 212, 218, 224, 225, 233, 237, 240, 388, 404, 405, 406, 407, 418, 440, 453, 536, 540, 552, 554, 562, 564, 569, 575, 576, 581, 588, 604, 930, 930, 960, 966, 975, 976, 990, 1006, 1017, 1018, 1018, 1024, 1043, 1074, 1099, 1102], "highest_longitudinal_frequency_at_gamma_cm-1": 1123, "frequencies_at_zone_boundary_cm-1": {"q = (0, 0, 1/2)": [-57, 18, 47, 53, 68, 90, 92, 98, 98, 99, 104, 105, 110, 112, 117, 120, 122, 123, 126, 136, 139, 144, 146, 147, 147, 154, 162, 162, 165, 167, 171, 172, 178, 183, 184, 188, 202, 204, 206, 207, 210, 215, 221, 224, 224, 232, 271, 282, 388, 404, 407, 408, 408, 418, 440, 454, 536, 539, 552, 554, 564, 565, 571, 576, 581, 581, 591, 606, 930, 930, 960, 966, 975, 976, 991, 1017, 1018, 1018, 1025, 1037, 1077, 1096, 1101, 1104], "q = (1/2, 0, 0)": [-55, 41, 50, 71, 73, 82, 84, 91, 92, 94, 105, 112, 113, 117, 118, 119, 132, 134, 136, 138, 141, 144, 146, 152, 152, 156, 157, 161, 163, 164, 167, 176, 179, 179, 186, 190, 198, 199, 200, 206, 209, 211, 223, 227, 233, 237, 244, 264, 390, 401, 405, 408, 415, 415, 436, 457, 538, 546, 548, 551, 563, 563, 564, 576, 578, 579, 602, 605, 930, 931, 962, 966, 975, 976, 989, 1005, 1018, 1018, 1020, 1048, 1054, 1071, 1115, 1120], "q = (1/2, 0, 1/2)": [-51, 45, 67, 69, 79, 79, 84, 85, 96, 96, 112, 114, 117, 120, 121, 122, 123, 127, 131, 136, 140, 143, 145, 152, 154, 157, 161, 162, 164, 166, 167, 169, 177, 180, 182, 189, 195, 197, 206, 207, 211, 216, 223, 228, 233, 237, 238, 263, 390, 405, 406, 408, 414, 416, 437, 458, 538, 545, 548, 551, 558, 564, 571, 578, 579, 579, 600, 601, 930, 930, 963, 964, 975, 976, 988, 1016, 1018, 1018, 1036, 1049, 1050, 1065, 1110, 1119], "q = (0, 1/2, 0)": [60, 60, 70, 70, 89, 89, 98, 98, 103, 103, 114, 114, 116, 116, 118, 118, 129, 129, 138, 138, 144, 144, 150, 150, 155, 155, 162, 162, 172, 172, 175, 175, 182, 182, 192, 192, 200, 200, 205, 205, 215, 215, 223, 223, 234, 234, 245, 245, 395, 395, 410, 410, 418, 418, 445, 445, 545, 545, 549, 549, 562, 562, 569, 569, 589, 589, 596, 596, 929, 929, 961, 961, 984, 984, 1006, 1006, 1023, 1023, 1026, 1026, 1080, 1080, 1103, 1103], "q = (1/2, 1/2, 0)": [65, 65, 87, 87, 89, 89, 104, 104, 110, 110, 112, 112, 123, 123, 127, 127, 134, 134, 137, 137, 140, 140, 146, 146, 153, 153, 162, 162, 170, 170, 173, 173, 174, 174, 193, 193, 199, 199, 206, 206, 214, 214, 219, 219, 230, 230, 245, 245, 401, 401, 407, 407, 422, 422, 443, 443, 543, 543, 548, 548, 559, 559, 568, 568, 588, 588, 596, 596, 929, 929, 961, 961, 987, 987, 1001, 1001, 1027, 1027, 1036, 1036, 1075, 1075, 1098, 1098], "q = (0, 1/2, 1/2)": [66, 66, 75, 75, 83, 83, 93, 93, 102, 102, 108, 108, 111, 111, 121, 121, 129, 129, 137, 137, 143, 143, 148, 148, 153, 153, 163, 163, 174, 174, 177, 177, 178, 178, 188, 188, 203, 203, 205, 205, 211, 211, 228, 228, 239, 239, 246, 246, 395, 395, 409, 409, 419, 419, 444, 444, 545, 545, 547, 547, 561, 561, 571, 571, 591, 591, 594, 594, 929, 929, 961, 961, 983, 983, 1005, 1005, 1022, 1022, 1026, 1026, 1081, 1081, 1104, 1104], "q = (1/2, 1/2, 1/2)": [70, 70, 87, 87, 89, 89, 90, 90, 109, 109, 111, 111, 119, 119, 128, 128, 133, 133, 136, 136, 143, 143, 147, 147, 153, 153, 157, 157, 167, 167, 174, 174, 184, 184, 186, 186, 200, 200, 202, 202, 215, 215, 221, 221, 234, 234, 247, 247, 401, 401, 407, 407, 422, 422, 442, 442, 543, 543, 548, 548, 558, 558, 570, 570, 590, 590, 593, 593, 929, 929, 961, 961, 985, 985, 1002, 1002, 1024, 1024, 1036, 1036, 1073, 1073, 1101, 1101]}, "dispersion_cm-1": {"(ζ, 0, 0)": {"ζ = 0": [-61, 0, 0, 0, 71, 76, 86, 96, 97, 98, 102, 107, 111, 114, 116, 121, 122, 128, 132, 136, 142, 145, 146, 152, 153, 154, 160, 163, 167, 173, 175, 176, 178, 179, 179, 190, 201, 205, 205, 208, 210, 218, 224, 225, 227, 233, 240, 278, 388, 404, 405, 406, 407, 419, 440, 453, 536, 546, 552, 553, 562, 563, 569, 575, 576, 581, 604, 605, 930, 930, 962, 966, 975, 977, 990, 1008, 1017, 1018, 1018, 1039, 1043, 1099, 1102, 1123], "ζ = 1/4*": [-58, 27, 31, 53, 74, 78, 79, 91, 96, 102, 106, 110, 111, 114, 114, 120, 125, 131, 137, 139, 139, 148, 148, 149, 152, 154, 159, 160, 167, 168, 170, 175, 177, 179, 185, 188, 198, 202, 202, 211, 211, 212, 224, 227, 232, 233, 240, 273, 389, 402, 406, 406, 412, 417, 438, 456, 537, 545, 551, 552, 562, 564, 566, 576, 577, 581, 603, 605, 930, 930, 962, 966, 975, 976, 989, 1006, 1018, 1018, 1018, 1044, 1047, 1084, 1110, 1122], "ζ = 1/2": [-55, 41, 50, 71, 73, 82, 84, 91, 92, 94, 105, 112, 113, 117, 118, 119, 132, 134, 136, 138, 141, 144, 146, 152, 152, 156, 157, 161, 163, 164, 167, 176, 179, 179, 186, 190, 198, 199, 200, 206, 209, 211, 223, 227, 233, 237, 244, 264, 390, 401, 405, 408, 415, 415, 436, 457, 538, 546, 548, 551, 563, 563, 564, 576, 578, 579, 602, 605, 930, 931, 962, 966, 975, 976, 989, 1005, 1018, 1018, 1020, 1048, 1054, 1071, 1115, 1120]}, "(0, ζ, 0)": {"ζ = 0": [-42, 0, 0, 0, 71, 76, 86, 96, 98, 102, 106, 107, 111, 115, 121, 121, 122, 128, 132, 136, 140, 142, 146, 151, 152, 153, 160, 163, 167, 168, 176, 178, 179, 179, 183, 186, 201, 205, 205, 205, 212, 218, 220, 225, 233, 237, 240, 287, 388, 405, 406, 407, 407, 419, 440, 453, 540, 543, 552, 553, 562, 563, 569, 575, 581, 581, 588, 604, 930, 930, 960, 966, 977, 990, 998, 1006, 1017, 1018, 1024, 1043, 1074, 1098, 1099, 1102], "ζ = 1/4*": [27, 42, 53, 64, 78, 86, 90, 93, 100, 105, 108, 111, 112, 117, 120, 122, 126, 131, 135, 136, 139, 143, 147, 149, 153, 157, 158, 164, 170, 170, 175, 176, 180, 184, 187, 194, 198, 199, 204, 204, 213, 219, 221, 223, 227, 232, 239, 274, 392, 399, 405, 411, 413, 419, 440, 451, 540, 545, 551, 551, 562, 563, 567, 572, 586, 587, 590, 602, 929, 930, 960, 964, 982, 987, 1003, 1004, 1018, 1019, 1027, 1036, 1074, 1091, 1097, 1105], "ζ = 1/2": [60, 60, 70, 70, 89, 89, 98, 98, 103, 103, 114, 114, 116, 116, 118, 118, 129, 129, 138, 138, 144, 144, 150, 150, 155, 155, 162, 162, 172, 172, 175, 175, 182, 182, 192, 192, 200, 200, 205, 205, 215, 215, 223, 223, 234, 234, 245, 245, 395, 395, 410, 410, 418, 418, 445, 445, 545, 545, 549, 549, 562, 562, 569, 569, 589, 589, 596, 596, 929, 929, 961, 961, 984, 984, 1006, 1006, 1023, 1023, 1026, 1026, 1080, 1080, 1103, 1103]}, "(0, 0, ζ)": {"ζ = 0": [-61, 0, 0, 0, 71, 76, 86, 96, 97, 99, 102, 107, 111, 114, 117, 121, 122, 128, 132, 136, 140, 142, 146, 152, 153, 156, 160, 163, 167, 167, 175, 176, 179, 179, 182, 187, 201, 205, 205, 210, 211, 218, 224, 225, 233, 235, 240, 295, 388, 404, 406, 406, 407, 419, 440, 454, 536, 540, 552, 553, 563, 569, 571, 576, 580, 581, 591, 604, 930, 930, 961, 966, 975, 977, 990, 1017, 1018, 1018, 1022, 1043, 1074, 1096, 1102, 1104], "ζ = 1/4*": [-59, 12, 25, 52, 68, 72, 87, 94, 98, 100, 103, 108, 111, 116, 117, 122, 122, 125, 129, 136, 142, 144, 145, 147, 152, 153, 161, 162, 165, 170, 171, 173, 178, 180, 185, 186, 202, 204, 205, 209, 212, 217, 224, 224, 225, 233, 257, 291, 388, 404, 406, 407, 408, 418, 440, 454, 536, 540, 552, 554, 564, 567, 571, 576, 581, 581, 591, 605, 930, 930, 961, 966, 975, 976, 990, 1017, 1018, 1018, 1023, 1040, 1075, 1096, 1101, 1104], "ζ = 1/2": [-57, 18, 47, 53, 68, 90, 92, 98, 98, 99, 104, 105, 110, 112, 117, 120, 122, 123, 126, 136, 139, 144, 146, 147, 147, 154, 162, 162, 165, 167, 171, 172, 178, 183, 184, 188, 202, 204, 206, 207, 210, 215, 221, 224, 224, 232, 271, 282, 388, 404, 407, 408, 408, 418, 440, 454, 536, 539, 552, 554, 564, 565, 571, 576, 581, 581, 591, 606, 930, 930, 960, 966, 975, 976, 991, 1017, 1018, 1018, 1025, 1037, 1077, 1096, 1101, 1104]}}, "density_of_states": {"bin_width_cm-1": 100, "percent_of_modes": [10, 34, 13, 2, 8, 14, 1, 0, 0, 8, 9, 2], "percent_imaginary": 0.3}, "mean_frequency_cm-1": null, "zero_point_energy_meV_per_atom": null, "vibrational_entropy_J_per_K_mol_atoms": null, "isochoric_heat_capacity_J_per_K_mol_atoms": null}, "ground_state": {"method": "r²SCAN", "program": "our DFT code", "energy_above_hull_meV_per_atom": 0, "magnetic_order_without_4f_moments": "none"}, "notes_on_the_results": {"notes": ["There are imaginary modes at 4 of the 8 wavevectors that were calculated. The lowest calculated mode is 61i cm⁻¹ at Γ. It has 73% of its kinetic energy on O and 15% on Pr, and moves the atoms mostly along b. O moves furthest. So the crystal would distort at 0 K, unless zero-point motion prevents it. Heat can make such a structure stable, which harmonic phonons can't show.", "The sums over the modes don't count as values, since they need every mode to be real. With every imaginary mode, which is 0.3% of all, taken as a real one of the same size, the sums over the zone give a mean frequency of 401 cm⁻¹, a zero-point energy of 74.5 meV per atom, and at 298 K an entropy of 22.3 and a heat capacity of 18.1 J/(K·mol of atoms). The lowest gap in the spectrum runs from 297 to 388 cm⁻¹."]}, "run_times": {"this_property": ["Our DFT code, r²SCAN single point (28 atoms, 32 k-points): 23 s on 4 vCPUs (AMD EPYC).", "Our DFT code, r²SCAN single point, 214 runs: from 9 s (28 atoms, 32 k-points) to 40 s (56 atoms, 16 k-points) on 16 vCPUs, summing to 70 min.", "Our DFT code, r²SCAN DFPT permittivity and Born charges with their ground state (28 atoms, 24 k-points): 2.0 min on 16 vCPUs (AMD EPYC).", "phonopy, phonon spectrum and thermal properties from given force constants (28 atoms): 9 s on 4 vCPUs (AMD EPYC).", "phonopy, phonon density of states from given force constants (28 atoms): 4 s on 4 vCPUs (AMD EPYC).", "phonopy, phonon dispersion from given force constants (28 atoms): 2 s on 4 vCPUs (AMD EPYC).", "Together these used 19 vCPU-hours."]}}